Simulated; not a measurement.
{"formula": "NaGeWO5", "space_group": "C2/c", "property": "orbital make-up of the electronic states", "method": {"name": "r²SCAN+U (U = 3 eV on W), with Löwdin's projections of the states", "program": "our DFT code", "known_error": "In our tests on eleven compounds of Cr to Ni, VASP's U, which acts on other orbitals than our DFT code's, gave the d states 1 to 9 points more of the valence edge, in one made the lowest empty state another band's, and moved the d states' centre up by up to 0.4 eV and the anion's p down by up to 0.6 in the five where those were compared, while another choice of orbitals often changes a share by 10 to 60% of itself."}, "notes": ["Our DFT code projects the states on free atoms' orbitals, made orthogonal by Löwdin's method, and our own script averages over energy, so counts and shares are approximate.", "A shell's centre is the mean energy of the middle 80% of its filled states, over all its element's atoms, and its marks are the means around their 10% and 90% points. Its count includes its share of the bonds, so a formally empty shell has one too.", "What a shell has below the lowest energy that is counted, as in the 2s bands of N, O and F, is left out, so its count can be short.", "Energies are from the valence-band top, and states are counted down to −12 eV, or −17 for Ge 4s. A shell may have gaps between its marks, so its centre is a mean and needn't be a level. Weight in a distant band can pull a mark far out, and the centre too.", "The U lowers the filled states of the shell that it acts on and raises the empty ones, so these figures depend on its size.", "The shares of the highest filled and the lowest empty state are means over any states that are degenerate with them. Those within 0.3 eV can differ, since a flatter band nearby can outweigh that state.", "The rest of the states lies in shells that aren't named, such as most elements' outer s, or in no orbital, as between the atoms. Most metals' empty p shells aren't projected on, so their neighbours' counts and shares take in part of that weight.", "These states are calculated without spin–orbit coupling, which would split W 5d.", "The remaining notes are on the crystal's structure and ground state.", "The gap in r²SCAN+U may be too narrow, but a U on Mo or W can also open a gap in a crystal that is really a metal.", "The magnetic orders were compared without spin–orbit coupling, which is strong on W, and can change which is lowest.", "r²SCAN+U can choose the wrong magnetic order, or give one to a crystal that really has none.", "A U can give moments to a compound with one d electron that really has none, as it does the metal SrVO₃, and VO₂, whose ions really pair."], "caution": "The crystal's structure or ground state is in some doubt; see the notes after the results.", "values": {"filled_shells": {"Ge 4s": {"electrons_per_atom": 0.5, "centre_eV": -9.26, "lower_mark_eV": -9.8, "upper_mark_eV": -6.0}, "Ge 4p": {"electrons_per_atom": 0.9, "centre_eV": -6.18, "lower_mark_eV": -7.4, "upper_mark_eV": -3.7}, "W 5d": {"electrons_per_atom": 3.2, "centre_eV": -5.28, "lower_mark_eV": -8.0, "upper_mark_eV": -0.2}, "O 2p": {"electrons_per_atom": 5.0, "centre_eV": -4.49, "lower_mark_eV": -7.5, "upper_mark_eV": -2.8}}, "shares_within_0.3_eV_of_the_valence_band_top_percent": {"W 5d": 55, "O 2p": 38, "Ge 4p": 2, "Ge 4s": 1, "the rest": 4}, "shares_within_0.3_eV_of_the_conduction_band_bottom_percent": {"W 5d": 72, "O 2p": 21, "Ge 4p": 3, "Ge 4s": 1, "the rest": 3}, "shares_of_the_highest_filled_state_percent": {"W 5d": 53, "O 2p": 40, "Ge 4p": 2, "Ge 4s": 1, "the rest": 4}, "shares_of_the_lowest_empty_state_percent": {"W 5d": 73, "O 2p": 17, "Ge 4p": 4, "Ge 4s": 2, "the rest": 5}}, "structure": {"cell": {"a": 6.788, "b": 8.934, "c": 7.372, "beta": 114.51}, "sites": [["Na", "4e", 0, 0.3265, 0.25], ["Ge", "4e", 0, 0.6861, 0.25], ["W", "4a", 0, 0, 0], ["O", "4e", 0, 0.0603, 0.25], ["O", "8f", 0.1009, 0.2058, 0.6089], ["O", "8f", 0.196, 0.4379, 0.9065]], "relaxed_in": "r²SCAN+U (U = 3 eV on W)", "starting_structure": "a calculated one from the Alexandria database"}, "ground_state": {"method": "r²SCAN+U", "program": "our DFT code", "energy_above_hull_meV_per_atom": 14, "magnetic_order": "antiferromagnetic"}, "notes_on_the_results": {"notes": ["The remaining notes are on the crystal's structure and ground state.", "The electrons with a U may settle in several states, and this is the lowest that a search found in this cell."]}, "run_times": {"this_property": ["Our DFT code, r²SCAN+U single point with density of states (32 atoms, 48 k-points, 567-point k-mesh for the density of states, spin-polarised): 4.5 min on 16 vCPUs (Intel Xeon)."]}}